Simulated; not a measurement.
{"step": "Ti(N(CH3)2)2CpN* → Ti(N(CH3)2)CpN* + N(CH3)2*", "abbreviations": {"Cp": "cyclopentadienyl, C5H5"}, "face": "TiN(100)", "about": "Part of a network of reactions for the thermal atomic layer deposition of TiN on itself. The slab was cut from the crystal at rev-vdW-DF2's lattice (a = 4.230 Å), and is 6.4 Å thick, with its lowest 50% of atoms held and N and Ti outermost. In rev-vdW-DF2 it had the lowest surface energy of 6 endings with the film's own formula, of 6 low-index faces that aren't polar, each in its smallest cell. In rev-vdW-DF2's tests of this slab with Cl, CO and an adatom, a finer k-mesh than the energies' moved an energy of adsorption by up to 0.03 eV (1.4%), a wider cell (where the site was the same) by 0.010 eV (0.5%), and more held layers by 0.12 eV (6.2%), where the percentages are of those energies' mean size. Its low work function can bring the program's warning of density in the vacuum, but 7.5 Å more vacuum moved the energies of NH₃, NH₂ and Br by under 0.001 eV (0.1% of their binding). Vibrations are taken on a rigid slab, so by the reduced mass the stretch of a bond to one of its N, other than H's, can be a quarter or more too low.", "method": "Plane-wave PAW DFT in our DFT code. rev-vdW-DF2 made the structures and vibrations, from starts that learned potentials proposed, and r²SCAN+rVV10, optB88-vdW and RPBE are single points on those structures. optB88-vdW is close kin to rev-vdW-DF2, so their agreement shows little, and RPBE has no dispersion, so it binds large fragments too weakly. A star marks what is adsorbed. Each fragment is alone in its cell on a clean face, where a film that grows is crowded and rough. Energies are electronic, with no zero-point energy unless they say so. The slab is Ti60N60, with its lowest 60 atoms held, in a cell of 1.34 nm² by 25 Å, with a dipole correction. Its k-mesh is 2×2 shifted for structures and 2×2 shifted for energies, which are extrapolated from a Gaussian smearing of 0.2 eV. Each energy had a search for lower electronic states. rev-vdW-DF2's also tested for a magnet, and the other methods have spin only where it found one. Wavenumbers are with the slab held still, so by the reduced mass the stretch of a bond to one of its atoms is too low, by up to about half where that atom is much the lighter. Reactants and products are each at their lowest found, and apart, from runs that aren't among those timed here. Atoms count as bonded within 1.22 times the sum of their covalent radii plus 0.1 Å, and hollows of different stacking aren't told apart.", "search": "The learned potential PET-MAD began 18 scans and 40 guesses with the bonds half made, and refined the lowest, which it also tried at 24 other places. Another learned potential climbed from 32 copies of the lowest tops. DFT tried 3 of the lowest paths, and a lower one may exist. Moves between sites and conformers are taken to be faster than the step. One calculator jumped between all these structures, which is the likely cause of any warning on its trajectory's energy.", "known_errors": ["Against 15 barriers of small molecules on Ru, Rh, Ir and NiAl, derived from measurements (three are those of functionals that match molecular beams, one of them RPBE), the mean absolute error was 0.41 eV (46% of the mean size) in rev-vdW-DF2, 0.50 (55%) in r²SCAN+rVV10, 0.35 (39%) in optB88-vdW and 0.16 (18%) in RPBE. On average rev-vdW-DF2 put the 7 from the gas 0.56 eV (77%) too low, the 5 splittings on the surface 0.29 eV (31%) too low and the 3 recombinations 0.28 eV (22%) too high. In rev-vdW-DF2, 29 differences between them of over 0.2 eV (0.87 on average) were 58% off, and 86% had the right sign. So rev-vdW-DF2 missed our pass mark (0.2 eV and 25%, with differences under 50% off and 85% right in sign). RPBE met it. Trends between faces are barely tested. No measured case had a halogen, a precursor or a large ligand, or was on Mo or a silicide.", "In all 26 whole reactions that were checked against tabulated enthalpies (of metal halides, carbonyls and RuO₄), all four methods put the way from the gaseous precursor to the film too far uphill, by a mean 1.6 to 1.9 eV a molecule (47% to 57% of the mean size). Their spread doesn't show this error, and how it's shared among the steps is unknown.", "A random 162 steps were searched again on PET-MAD alone, about three times as hard and from another seed. In rev-vdW-DF2 its top was over 0.1 eV lower (about 14% of a typical barrier) in 24, and that much higher in 11. Only 10 of the lower ones were converged saddles that lead to the products, and those were at most 0.5 eV lower.", "As a test of the program alone, VASP made r²SCAN+rVV10 single points on the same structures for 1099 steps of smaller fragments without spin. Its barriers differed from our DFT code's by a mean 0.004 eV (0.6% of their mean size), and by at most 0.03."], "outcome": "The top is a saddle that was converged on DFT's forces, with a negative curvature along its mode. DFT relaxations from its two sides gave the structures before and after it. Those could stop at 0.05 eV/Å, so either may be a shelf and no true minimum.", "top_above_the_reactants_eV": {"rev-vdW-DF2": 0.45, "r²SCAN+rVV10": 0.48, "optB88-vdW": 0.45, "RPBE": 0.17, "range": "0.31 eV, 80% of their mean size (0.03 eV without RPBE)"}, "reaction_energy_eV": {"rev-vdW-DF2": -0.53, "r²SCAN+rVV10": -0.52, "optB88-vdW": -0.51, "RPBE": -1.0, "range": "0.49 eV, 77% of their mean size (0.02 eV without RPBE)", "signs": "agree"}, "rates": {"about": "By transition-state theory, at kT/h over the highest in free energy of the top and the two sides, with no tunnelling, diffusion or count of equivalent paths. Where two fragments meet, a constant is per site, and is to be multiplied by both coverages. The adsorbate's atoms vibrate harmonically on a rigid slab, with imaginary modes and those under 50 cm⁻¹ raised to that, which understates the entropy of what is loosely bound.", "°C": [200, 300, 400], "forward": {"rev-vdW-DF2_zero_point_change_to_the_top_eV": 0.04, "rev-vdW-DF2_prefactor_over_the_top_at_300_°C_per_s": "3.9e+12", "log10_rate_constant_per_s": {"rev-vdW-DF2": [7.4, 8.3, 8.9], "r²SCAN+rVV10": [7.0, 8.0, 8.7], "optB88-vdW": [7.4, 8.3, 8.9], "RPBE": [10.4, 10.7, 11.0], "range": [3.4, 2.7, 2.3], "range_without_RPBE": [0.4, 0.3, 0.2]}}, "backward": {"rev-vdW-DF2_zero_point_change_to_the_top_eV": 0.05, "rev-vdW-DF2_prefactor_over_the_top_at_300_°C_per_s": "1.9e+11", "log10_rate_constant_per_s": {"rev-vdW-DF2": [0.3, 2.2, 3.5], "r²SCAN+rVV10": [0.1, 2.0, 3.4], "optB88-vdW": [0.6, 2.4, 3.7], "RPBE": [-1.6, 0.6, 2.1], "range": [2.2, 1.8, 1.6], "range_without_RPBE": [0.5, 0.4, 0.3]}}}, "in_rev-vdW-DF2": {"apart": {"Ti(N(CH3)2)2CpN*": "Ti to 1 N and 4 Ti; N to 1 Ti (×3)", "Ti(N(CH3)2)CpN*": "Ti to 1 N and 4 Ti; N to 1 Ti (×2)", "N(CH3)2*": "N to 1 Ti"}, "along_the_path": {"before": {"eV_against_the_top_on_the_structures_mesh": -0.12, "parting_Ti1–N6_Å": 2.23, "bonded": "Ti to 2 Ti; N to 1 Ti (×3)"}, "top": {"eV_against_the_top_on_the_structures_mesh": 0.0, "parting_Ti1–N6_Å": 2.65, "bonded": "Ti to 1 N and 2 Ti; N to 1 Ti (×3)"}, "after": {"eV_against_the_top_on_the_structures_mesh": -0.05, "parting_Ti1–N6_Å": 3.15, "bonded": "Ti to 1 N and 2 Ti; N to 1 Ti (×3)"}}, "at_the_top": {"bonds_to_the_slab_Å": {"Ti1–N(s)": [2.58], "Ti1–Ti(s)": [3.05, 3.19], "N6–Ti(s)": [2.11], "N15–Ti(s)": [2.29], "N30–Ti(s)": [1.8]}, "own_bonds_Å": {"C2–N6": 1.46, "N6–C7": 1.46, "Ti1–N15": 2.12, "C11–N15": 1.47, "N15–C16": 1.47, "Ti1–C20": 2.44, "Ti1–C22": 2.46, "C20–C22": 1.42, "Ti1–C24": 2.49, "C22–C24": 1.41, "Ti1–C26": 2.45, "C24–C26": 1.42, "Ti1–C28": 2.44, "C20–C28": 1.41, "C26–C28": 1.42, "Ti1–N30": 1.79}, "bader_charge_e": -1.08, "bader_charges_e": {"Ti1": 1.77, "C2": 0.32, "N6": -1.12, "C7": 0.34, "C11": 0.3, "N15": -1.13, "C16": 0.31, "C20": -0.11, "C22": -0.14, "C24": -0.12, "C26": -0.17, "C28": -0.1, "N30": -1.18}, "work_function_eV": {"clean": 3.18, "with_it": 3.47}, "d_band_centre_of_the_bonded_atoms_when_clean_eV": 0.79, "largest_move_of_a_slab_atom_Å": 0.42, "wavenumbers_cm-1": "37 71 75 90 99 117 141 149 171 186 211 216 219 231 255 267 271 278 290 298 315 333 358 399 436 444 497 511 591 594 622 763 771 785 793 830 835 874 884 902 910 1005 1008 1010 1018 1049 1051 1056 1058 1082 1095 1101 1104 1136 1178 1191 1250 1351 1361 1365 1370 1379 1385 1408 1412 1419 1431 1432 1438 1440 1451 1453 1467 2669 2742 2843 2846 2891 2893 2900 2909 2953 3021 3054 3096 3133 3137 3149 3158 3169", "structure_Å": "Ti1 0.00 0.00 2.62; C2 -2.30 -2.77 2.69; H3 -3.10 -2.21 2.18; H4 -2.50 -3.85 2.54; H5 -2.40 -2.57 3.77; N6 -0.98 -2.42 2.16; C7 -0.08 -3.44 2.67; H8 -0.34 -4.45 2.25; H9 0.97 -3.24 2.42; H10 -0.16 -3.57 3.77; C11 -3.08 0.56 2.80; H12 -3.25 -0.48 2.51; H13 -3.14 0.63 3.90; H14 -3.92 1.18 2.40; N15 -1.80 1.06 2.28; C16 -1.72 2.47 2.68; H17 -0.77 2.91 2.38; H18 -1.83 2.58 3.77; H19 -2.58 3.05 2.24; C20 0.57 1.02 4.76; H21 0.63 2.10 4.77; C22 -0.58 0.23 5.00; H23 -1.56 0.61 5.30; C24 -0.24 -1.13 4.83; H25 -0.90 -1.97 4.97; C26 1.13 -1.18 4.45; H27 1.71 -2.08 4.25; C28 1.63 0.14 4.43; H29 2.63 0.44 4.14; N30 1.05 1.33 2.05; Ti(s) -1.67 0.76 0.01; Ti(s) 1.26 1.47 0.27; N(s) 0.16 -0.37 0.07; Ti(s) -0.93 -2.18 0.06"}}, "notes": ["Whatever has over nine atoms other than H is in a wider cell than the rest. Each energy is taken against its own cell's clean slab."], "doubts": ["Some of these results are doubtful; see the notes after them."], "notes_on_the_results": {"doubts": ["On a rigid slab the saddle has no imaginary mode, so its lowest one is left out of the rates."]}, "run_times": ["a search for a fragment's poses with the learned potential PET-MAD (150 atoms): 1,337 s on 16 vCPUs (AMD EPYC).", "a search for a step's saddles with the learned potential PET-MAD (150 atoms): 2,549 s on 16 vCPUs (AMD EPYC).", "rev-vdW-DF2 search for a saddle and its ends in our DFT code, with the learned potential PET-MAD choosing the steps, 2 runs (150 atoms): 1,287 to 4,871 s each on 16 vCPUs (AMD EPYC, Intel Xeon).", "rev-vdW-DF2 relaxation of a slab in our DFT code (120 atoms): 53 s on 16 vCPUs (AMD EPYC).", "rev-vdW-DF2 single point on a slab in our DFT code, with a search for lower electronic states, 3 runs (120 to 150 atoms): 85 to 949 s each on 16 vCPUs (AMD EPYC, Intel Xeon).", "r²SCAN+rVV10 single point on a slab in our DFT code, with a search for lower electronic states, 2 runs (120 to 150 atoms): 297 to 573 s each on 16 vCPUs (Intel Xeon).", "optB88-vdW single point on a slab in our DFT code, with a search for lower electronic states, 2 runs (120 to 150 atoms): 63 to 67 s each on 16 vCPUs (AMD EPYC).", "RPBE single point on a slab in our DFT code, with a search for lower electronic states, 2 runs (120 to 150 atoms): 45 to 66 s each on 16 vCPUs (Intel Xeon).", "searches for saddles and their ends with a learned potential, and not DFT (150 atoms): 31 s on one shared H100.", "rev-vdW-DF2 force constants of an adsorbate by finite differences in our DFT code, 5 runs (150 atoms): 838 to 2,506 s each on 16 vCPUs (AMD EPYC, Intel Xeon)."]}